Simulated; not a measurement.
{"formula": "Ni3Cu2Al3", "space_group": "P-1", "property": "relaxed structure and formation energy", "method": {"name": "r²SCAN", "program": "dft", "known_error": "On alloys and other crystals with few anions or none in our tests, it missed measured formation enthalpies by 0.05 eV per atom and volumes by 1.5% on average. Its competing phases and elements may have used any of our builds. Put on one zero, their energies agreed within 0.13 meV per atom in nine of ten, but about one magnetic run in fifty ended in another state."}, "notes": ["A learned potential took the relaxation's first steps, and DFT finished it. No distortion of lower symmetry was looked for, except any that an order of spins or orbitals brings, so the crystal may be unstable against one.", "The hull is built from a list of measured and predicted phases of these elements, in the same method. Most of those were relaxed by a learned potential and then loosely by DFT, which in a few left the potential's cell as it was.", "In our tests the cohesive energies of 22 transition metals missed by 0.4 eV per atom on average, and a compound carries its elements' errors in proportion.", "The states at the Fermi level are averaged over about 0.1 eV.", "A label such as Ni1 counts that element's sites, in the structure's order.", "The formation energy is relative to ferromagnetic fcc Ni, fcc Cu and fcc Al.", "Our list of phases has no other structure of this formula, so none was compared."], "values": {"formation_energy_eV_per_atom": -0.399, "energy_above_hull_meV_per_atom": 108, "cohesive_energy_eV_per_atom": 4.46, "band_gap_eV": 0.0, "states_at_fermi_level_per_eV_per_atom": 0.41, "unenhanced_sommerfeld_coefficient_mJ_per_K2_per_mol_of_atoms": 0.96, "density_g_per_cm3": 6.75, "volume_Å3_per_atom": 11.82, "magnetic_order": "none", "dimensions_of_bonding": 3, "is_polar": false, "nearest_neighbours_Å": {"Ni–Al": 2.42, "Ni–Cu": 2.44, "Cu–Al": 2.46}, "neighbours": {"Ni1": "6 Al at 2.45 to 2.58 Å, 4 Cu at 2.56 to 2.69 Å and 2 Ni at 2.60 and 2.69 Å [anticuboctahedron]", "Ni2": "6 Al at 2.42 to 2.55 Å, 4 Cu at 2.56 to 2.72 Å and 2 Ni at 2.59 and 2.60 Å [anticuboctahedron]", "Ni3": "4 Cu at 2.44 to 2.58 Å, 4 Al (1 at 2.49, 1 at 2.50 and 2 at 2.54 Å) and 4 Ni (1 at 2.59, 2 at 2.60 and 1 at 2.69 Å) [anticuboctahedron]", "Cu1": "7 Ni at 2.44 to 2.72 Å and 5 Al at 2.46 to 2.59 Å [anticuboctahedron]", "Cu2": "7 Al at 2.47 to 2.69 Å and 5 Ni at 2.51 to 2.69 Å [anticuboctahedron]", "Al1": "4 Ni at 2.42 to 2.49 Å, 4 Cu at 2.47 to 2.55 Å and 4 Al (1 at 2.72, 1 at 2.75 and 2 at 2.79 Å) [anticuboctahedron]", "Al2": "6 Ni at 2.43 to 2.55 Å, 4 Cu at 2.47 to 2.69 Å and 2 Al at 2.75 and 2.79 Å [anticuboctahedron]", "Al3": "4 Cu at 2.46 to 2.59 Å, 6 Ni at 2.46 to 2.58 Å and 2 Al at 2.72 and 2.79 Å [anticuboctahedron]"}, "shortest_distances_of_other_pairs_Å": {"Cu–Cu": 3.4}, "lowest_mixture_of_other_formulas": [{"formula": "NiAl", "space_group": "Pm-3m", "share_of_atoms": 0.75, "formation_energy_eV_per_atom": -0.676, "structure_is_from": "the Materials Project"}, {"formula": "Cu", "share_of_atoms": 0.25}], "energy_above_that_mixture_meV_per_atom": 108}, "structure": {"cell": {"a": 5.023, "b": 6.581, "c": 6.57, "alpha": 78.44, "beta": 69.51, "gamma": 68.9}, "sites": [["Ni", "2i", 0.1497, 0.4486, 0.1871], ["Ni", "2i", 0.1675, 0.9502, 0.7133], ["Ni", "2i", 0.1712, 0.703, 0.4505], ["Cu", "2i", 0.3127, 0.3022, 0.5493], ["Cu", "2i", 0.3525, 0.7938, 0.0468], ["Al", "2i", 0.144, 0.1992, 0.9496], ["Al", "2i", 0.3129, 0.0451, 0.3219], ["Al", "2i", 0.3641, 0.5508, 0.7772]], "relaxed_in": "r²SCAN", "before_relaxation": {"source": "a calculated one from the Alexandria database", "space_group": "P-1", "cell": {"a": 5.069, "b": 6.638, "c": 6.639, "alpha": 78.54, "beta": 69.79, "gamma": 69.25}, "sites": [["Ni", "2i", 0.1473, 0.4473, 0.1858], ["Ni", "2i", 0.1678, 0.9487, 0.7134], ["Ni", "2i", 0.1713, 0.7033, 0.4496], ["Cu", "2i", 0.3132, 0.3021, 0.5501], ["Cu", "2i", 0.3558, 0.7944, 0.0461], ["Al", "2i", 0.1413, 0.1989, 0.949], ["Al", "2i", 0.3125, 0.0453, 0.3227], ["Al", "2i", 0.3666, 0.5506, 0.7769]]}}, "notes_on_the_results": {"notes": ["No lower state came from starting with parallel or opposed spins."]}, "run_times": {"relaxation_and_ground_state": ["The learned potential PET-OMat, first guess at the structure, which DFT may not use (16 atoms): 9 s on 4 vCPUs (Intel Xeon).", "r²SCAN single point, 12 runs (16 atoms): from 13 s (60 k-points, spin-polarised) to 68 s (210 k-points, spin-polarised, light settings) on 16 vCPUs, summing to 6.7 min.", "r²SCAN relaxation, 2 runs (16 atoms): 33 s (240 k-points, 6 steps) and 67 s (540 k-points, 4 steps) on 16 vCPUs (Intel Xeon).", "r²SCAN single point with band energies (16 atoms, 280 k-points, bands at 621 k-points): 56 s on 16 vCPUs (Intel Xeon).", "Together these used 2.5 vCPU-hours."]}}